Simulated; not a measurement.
{"formula": "V4WMn", "space_group": "P2/m", "property": "magnetic moments under pressure", "method": {"name": "r²SCAN, from cells of slightly less and more volume with the shape and atoms relaxed, at 0 K", "program": "dft", "known_error": "In our tests of r²SCAN on three strongly magnetic metals, the net moment's fall with pressure was within 12% of the measured one in two of them, but three times too small in YFe₂, and in 29 crystals whose d ln m/d ln V was 1 or more, another meta-GGA found no magnetic order in half, and typically differed by a factor of two in the rest."}, "notes": ["r²SCAN can give V, Cr or Mn moments that are too large, or that the real metal lacks, and may then make it far too soft. In one test, on ten metals in which a third or more of the atoms were of those elements and had at least 1 μB, three bulk moduli were 24 to 43% below the measured ones, and the rest within 18%.", "The values leave out spin–orbit coupling.", "The remaining notes are on the crystal's structure and ground state.", "r²SCAN can give a metal moments that are too large, or that the real one lacks, and can choose the wrong order."], "values": {"log_moment_slope_with_log_volume": 4.51, "hydrostatic_bulk_modulus_GPa": 144}, "structure": {"cell": {"a": 2.656, "b": 4.169, "c": 7.369, "beta": 89.26}, "sites": [["V", "2m", 0.3351, 0, 0.3387], ["V", "2n", 0.3322, 0.5, 0.8284], ["W", "1a", 0, 0, 0], ["Mn", "1f", 0, 0.5, 0.5]], "relaxed_in": "r²SCAN", "starting_structure": "a calculated one from the Alexandria database"}, "ground_state": {"method": "r²SCAN", "program": "dft", "energy_above_hull_meV_per_atom": 44, "magnetic_order": "antiferromagnetic"}, "notes_on_the_results": {"notes": ["With 2% less and more volume (steps of 0.02 in ln V), and the shape and atoms relaxed, in the same magnetic order, the pressure changes by +2.98 and −2.79 GPa, which is a bulk modulus of 144 GPa. Each 1% of volume changes a by 0.22%, b by 0.34% and c by 0.45%, and the angles too.", "The integral of the spin density's size, which is 1.09 μB per atom, changes by −9.61% when squeezed and by +8.44% when stretched, so d ln m/d ln V is 4.51."]}, "run_times": {"this_property": ["r²SCAN relaxation in a fixed cell, 9 runs (12 atoms, 560 k-points, spin-polarised): from 80 s (2 steps) to 3.2 min (5 steps) on 16 vCPUs (Intel Xeon), summing to 19 min."]}}